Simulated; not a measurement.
{"formula": "KNa2NbBr8", "space_group": "P-1", "property": "band gap", "method": {"name": "HSE06, without phonons or spin–orbit coupling, but for the values that name the coupling", "program": "dft", "known_error": "We have no test on such crystals, and in our tests on other compounds of early transition metals HSE06 was usually wider than the measured gap, mostly an edge of absorption, by 0.4 to 1.0 eV."}, "notes": ["HSE06's band edges were sought on its k-mesh, at points where the ground state's bands lie at or near their edges, and where its own levels pointed to a narrower gap. So a place that symmetry doesn't fix is usually taken from those bands, and is only rough.", "Coordinates of k are in the reciprocal axes of the conventional cell."], "caution": "The crystal's structure or ground state is in some doubt; see the notes after the results.", "values": {"band_gap_eV": 1.6, "gap_type": "indirect, but nearly direct", "valence_top_at": "near k = (0.07, −0.3, 0.6)", "conduction_bottom_at": "zone-boundary point k = (0, 0, 0.5)", "least_direct_gap_eV": 1.63, "least_direct_gap_at": "zone-boundary point k = (0, 0, 0.5)", "band_gap_with_spin_orbit_eV": 1.56}, "structure": {"cell": {"a": 6.911, "b": 6.35, "c": 9.158, "alpha": 114.46, "beta": 91.17, "gamma": 99.93}, "sites": [["K", "1a", 0, 0, 0], ["Na", "2i", 0.5269, 0.2023, 0.8047], ["Nb", "1b", 0, 0, 0.5], ["Br", "2i", 0.0216, 0.6774, 0.2202], ["Br", "2i", 0.1587, 0.7836, 0.6315], ["Br", "2i", 0.3357, 0.2192, 0.4925], ["Br", "2i", 0.432, 0.2989, 0.1194]], "relaxed_in": "r²SCAN+rVV10", "starting_structure": "a calculated one from the Alexandria database"}, "ground_state": {"method": "r²SCAN+rVV10", "program": "dft", "energy_above_hull_meV_per_atom": 80, "band_gap_eV": 1.03, "magnetic_order": "none"}, "notes_on_the_results": {"notes": ["The gap with spin–orbit coupling is HSE06's, less the 0.04 eV that the coupling takes from the gap in r²SCAN on this structure.", "The remaining notes are on the crystal's structure and ground state.", "The crystal's relaxation moved far from the starting structure."]}, "run_times": {"this_property": ["HSE06 single point with band energies (12 atoms, 48 k-points, bands at 5 k-points): 27 s on 32 vCPUs (Intel Xeon).", "r²SCAN single point (12 atoms, 32 k-points): 7 s on 4 vCPUs (Intel Xeon).", "r²SCAN single point (12 atoms, 120 k-points): 11 s on 16 vCPUs (Intel Xeon).", "r²SCAN single point with band energies, 2 runs (12 atoms, 32 k-points): 9 s (bands at 38 k-points) and 16 s (bands at 105 k-points) on 16 vCPUs (Intel Xeon).", "r²SCAN single point with band energies (12 atoms, 32 k-points, bands at 15 k-points): 10 s on 4 vCPUs (Intel Xeon).", "r²SCAN+SOC single point with band energies (12 atoms, 32 k-points, with a search for the band edges over many further k-points): 22 s on 16 vCPUs (Intel Xeon).", "Together these used 31 vCPU-minutes.", "Of these, the runs added for a study of the band edges with spin–orbit coupling (methods run: r²SCAN, r²SCAN+SOC) used 17 vCPU-minutes.", "A calculation may also rest on runs that weren't added for it."]}}